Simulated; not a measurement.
{"formula": "Sr6CaHf(BO3)6", "space_group": "R-3", "property": "effective masses", "method": {"name": "r²SCAN without spin–orbit coupling or phonons, as the bare bands' conductivity masses, averaged over each edge's carriers at 300 K", "program": "The DFT code and BoltzTraP2 26.3.1", "known_error": "We have no test on bands as narrow as its holes', whose masses depend strongly on the functional, and whose real carriers often hop as small polarons, while in our tests the electrons' masses of 12 semiconductors were 8% off HSE06's."}, "notes": ["A carrier's mass is the harmonic mean over directions.", "The distance to the next band is the least at one k-point, among the states within 0.1 eV of the edge.", "A density-of-states mass gives the effective density of states at 300 K, and can lie under the conductivity mass where a band isn't parabolic.", "Coordinates of k are in the reciprocal axes of the conventional cell.", "The remaining notes are on the crystal's structure and ground state.", "The gap in r²SCAN is typically 20 to 30% too narrow, by our tests."], "structure": {"cell": {"a": 12.291, "c": 9.325}, "sites": [["Sr", "18f", 0.0362, 0.4666, 0.3128], ["Ca", "3a", 0, 0, 0], ["Hf", "3b", 0, 0, 0.5], ["B", "18f", 0.0597, 0.1961, 0.2376], ["O", "18f", 0.0068, 0.2641, 0.1906], ["O", "18f", 0.0345, 0.8669, 0.1538], ["O", "18f", 0.0437, 0.1587, 0.3825]], "relaxed_in": "r²SCAN", "starting_structure": "a calculated one from the Materials Cloud three-dimensional crystals database, as copied in the data set Massive Atomic Diversity"}, "values": {"electron_mass_mₑ": 1.1, "electron_masses_by_direction_mₑ": {"in the ab plane": 1.0, "along c": 1.3}, "electron_density_of_states_mass_mₑ": 0.97, "effective_density_of_conduction_states_at_300_K_per_cm3": 2.4e+19, "conduction_bottom_at": "Γ", "distance_to_the_next_conduction_band_eV": 0.09, "hole_mass_mₑ": 8.3, "hole_masses_by_direction_mₑ": {"in the ab plane": 11, "along c": 5.5}, "hole_density_of_states_mass_mₑ": 16, "effective_density_of_valence_states_at_300_K_per_cm3": 1.7e+21, "valence_top_at": "near k = (0.67, −0.56, 0.17)", "distance_to_the_next_valence_band_eV": 0.0}, "ground_state": {"method": "r²SCAN", "program": "dft", "energy_above_hull_meV_per_atom": 0, "magnetic_order": "none"}, "run_times": {"this_property": ["r²SCAN single point with band energies, 5 runs (32 atoms, 3×3×3 k-mesh): from 11 s (bands at 30 k-points) to 38 s (bands at 320 k-points) on 16 vCPUs (AMD EPYC), summing to 2.1 min.", "r²SCAN single point with band energies (32 atoms, 3×3×3 k-mesh, bands at 1 k-point): 7 s on 4 vCPUs (AMD EPYC).", "BoltzTraP2, band interpolation and Boltzmann transport (32 atoms, 9 bands, 285 irreducible k-points): 5 s on 4 vCPUs (AMD EPYC).", "Together these used 35 vCPU-minutes."]}}